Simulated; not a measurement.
{"formula": "NiWO4", "space_group": "P2/c", "property": "relaxed structure and ground state", "method": {"name": "PBE0", "program": "dft", "in_general": "The crystal is relaxed with density functional theory in a plane-wave PAW code, using PBE0, a hybrid functional with a quarter of exact exchange, with spin. DFT starts from a learned potential's guess (PET-MAD or PET-OMat) where that lies near the starting structure, and from the starting structure too where the guess goes far. A few collinear magnetic orders are tried wherever a moment survives, and the relaxation keeps the starting symmetry unless such an order lowers it. All this is at 0 K, for perfectly ordered crystals, without zero-point energy, spin–orbit coupling, a Hubbard U or long-range dispersion forces. Here r²SCAN relaxes each crystal first and searches its magnetic orders. PBE0 then relaxes it again on a coarser k-mesh, and its energy is corrected to the usual mesh by the change that r²SCAN shows between the two. In HSE06, where we tested it, that leaves an error of about 2 meV per atom in an insulator, and up to 20 in a metal. Where both functionals give a crystal no moments and a gap of over 0.15 eV, and r²SCAN shows that the coarser mesh displaces its structure, that is corrected in the same way.", "caveats": ["Elemental Ni's magnetic order and energy are in doubt, since its d orbitals have several states. In our tests in HSE06, a ferromagnet of lower symmetry lay 0.05 eV per atom below the cubic one that was compared."]}, "notes": ["Elemental Ni's magnetic order and energy are in doubt, since its d orbitals have several states. In our tests in HSE06, a ferromagnet of lower symmetry lay 0.05 eV per atom below the cubic one that was compared."], "values": {"volume_Å3_per_atom": 10.68, "density_g_per_cm3": 7.94, "formation_energy_eV_per_atom": -1.967, "band_gap_eV": 4.85, "least_direct_gap_eV": 4.96, "magnetic_order": "antiferromagnetic", "net_spin_moment_μB_per_formula_unit": 0.0, "largest_atomic_spin_moment_μB": 1.72}, "structure": {"cell": {"a": 4.611, "b": 5.673, "c": 4.901, "beta": 89.97}, "sites": [["Ni", "2e", 0, 0.1592, 0.25], ["W", "2f", 0.5, 0.6799, 0.25], ["O", "4g", 0.2428, 0.1242, 0.5979], ["O", "4g", 0.2823, 0.392, 0.0674]], "relaxed_in": "PBE0", "starting_structure": "a measured one from the Crystallography Open Database", "before_relaxation": {"space_group": "P2/c", "cell": {"a": 4.599, "b": 5.661, "c": 4.907, "beta": 90.03}, "sites": [["Ni", "2e", 0, 0.1616, 0.25], ["W", "2f", 0.5, 0.6786, 0.25], ["O", "4g", 0.2356, 0.1228, 0.6047], ["O", "4g", 0.2759, 0.3895, 0.0796]]}}, "measured": ["Measured at an unlisted temperature: a = 4.599 Å, b = 5.661 Å, c = 4.907 Å and β = 90.03° (Weitzel, Zeitschrift für Kristallographie 144, 238, 1976; COD 8103678). The relaxed volume is 0.3% larger. In the measured cell, the relaxed fractional coordinates put every atom within 0.07 Å of its measured place."], "notes_on_the_results": {"notes": ["Relaxed NiWO₄: space group P2/c, 12 atoms in the primitive cell, 10.68 Å³ per atom, 7.94 g/cm³", "Neighbours: Ni has 6 O (2 at 2.05, 2 at 2.06 and 2 at 2.10 Å) [NiO₆ octahedron, angles 80 to 100°]. W has 6 O (2 at 1.79, 2 at 1.90 and 2 at 2.12 Å) [WO₆ octahedron, uneven bonds, angles 75 to 103°]. O1 has 1 W at 1.79 Å and 2 Ni at 2.05 and 2.10 Å. O2 has 2 W at 1.90 and 2.12 Å and 1 Ni at 2.06 Å. The shortest Ni–Ni distance is 3.04 Å, W–W 3.19 Å and Ni–W 3.49 Å.", "Formation energy: −1.967 eV per atom, from fcc Ni (space group Fm-3m, antiferromagnetic in the lowest state that our search found in PBE0, unlike the real metal), bcc W (space group Im-3m) and O₂ molecules.", "Magnetism: antiferromagnetic, with no net moment. Spins are parallel out to 4.58 Å, and opposed in all of the Ni–Ni pairs at 4.61 Å and in none at 4.90 Å. The spins form alternating (100) layers, 4.6 Å apart. The moments within atomic spheres, whose radii are about 0.4 of each atom's shortest bond and so grow with it, are Ni ±1.72, O1 ±0.05 μB. r²SCAN searched the magnetic orders from 13 collinear starts, and its best with opposed spins was then relaxed in PBE0, as were parallel spins. In PBE0 it lies 7.4 meV per Ni below them. In r²SCAN itself, the best order with opposed spins lies 16.1 meV per Ni below parallel spins.", "r²SCAN had relaxed the crystal to 10.60 Å³ per atom.", "Band gap (PBE0): 4.85 eV, indirect. The least direct gap is 4.96 eV. That is in the zone of the magnetic cell, which is twice as large as the crystal's primitive cell and folds its bands. On this structure r²SCAN's gap is 2.26 eV, and its least direct gap is 2.38 eV."]}, "run_times": {"this_calculation": ["r²SCAN single point, 16 runs: from 4 s (12 atoms, 48 k-points, light settings) to 42 s (24 atoms, 24 k-points, spin-polarised) on 4 vCPUs (Intel Xeon), summing to 4.4 min.", "r²SCAN single point, 9 runs (spin-polarised): from 7 s (24 atoms, 24 k-points, light settings) to 57 s (12 atoms, 300 k-points) on 16 vCPUs, summing to 3.6 min.", "r²SCAN relaxation (12 atoms, 72 k-points, spin-polarised, 8 steps): 46 s on 16 vCPUs (Intel Xeon).", "PBE0 single point, 4 runs (spin-polarised): from 67 s (12 atoms, 48 k-points) to 17 min (24 atoms, 24 k-points) on 16 vCPUs (Intel Xeon), summing to 28 min.", "PBEsol+U single point, 2 runs (spin-polarised): 5 s (12 atoms, 24 k-points) and 8 s (24 atoms, 12 k-points) on 4 vCPUs (Intel Xeon).", "PBE0 relaxation, 2 runs (spin-polarised, 7 steps): 13 min (12 atoms, 48 k-points) and 30 min (24 atoms, 24 k-points) on 16 vCPUs.", "r²SCAN single point with band energies, 2 runs (24 atoms, 150 k-points, spin-polarised): 28 s (bands at 37 k-points) and 55 s (bands at 93 k-points) on 16 vCPUs (AMD EPYC).", "PBE0 single point with band energies (24 atoms, 36 k-points, bands at 5 k-points, spin-polarised): 4.6 min on 16 vCPUs (AMD EPYC).", "Together these used 22 vCPU-hours."]}}